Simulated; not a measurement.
{"series": "Capture at the (+1/0) level of Hf_Al in α-Al₂O₃, alone and with a neighbouring defect", "what_changes": "the neighbour", "about": "These values are gathered from the members' own records, and the series may have further members that aren't given here. A pair of members is compared in the methods that have both. The methods disagree on it if two put it in opposite orders, each by more than any stated margin, and it's otherwise too close to tell if one is within that margin. Signs are counted likewise. A percentage is null where the mean size is within the margin. Agreement between methods doesn't show that they're right.", "quantities": [{"quantity": "the level above the valence band, in eV", "methods_and_checks": ["DFT, in supercells of 120 to 224 sites, with the screened hybrid HSE06, r²SCAN with 1/ε∞ of exact exchange (DD-r²SCAN), the middle-range hybrid HISS and plain r²SCAN. Each has its own band edges and its own curves, along the line between the two charges' minima. A small v is a vacancy. HSE06's levels passed their lab check, missing 55 measured ones, mostly in Si, Ge and GaN, by 0.13 eV on average (10% of the gap), while HISS's and r²SCAN's failed it. HSE06's differences within a host missed by 0.14 eV, nearly their own mean size, its only three in oxides were about 0.4 eV too shallow, and no gate oxide or silicon nitride was checked."], "members": [{"member": "Hf_Al", "DD-r²SCAN": 7.79, "HISS": 7.44, "r²SCAN": 5.95}, {"member": "Hf_Al–v_Al", "note": "Its own record has further notes.", "DD-r²SCAN": 2.03, "HISS": 1.48}, {"member": "Hf_Al–v_O", "DD-r²SCAN": 6.48, "HISS": 6.13, "r²SCAN": 4.63}, {"member": "Hf_Al–H_i", "note": "+1 is never the stable charge.", "DD-r²SCAN": 4.22, "HISS": 3.75, "r²SCAN": 2.41}, {"member": "C_O–Hf_Al", "note": "Its own record has further notes.", "DD-r²SCAN": 3.78, "HISS": 3.48, "r²SCAN": 2.0}, {"member": "Hf_Al–N_O", "DD-r²SCAN": 3.3, "HISS": 2.81, "r²SCAN": 1.44}, {"member": "Hf_Al–Mg_Al", "note": "Its own record has further notes.", "DD-r²SCAN": 1.37, "HISS": 0.83}, {"member": "Hf_Al–Si_Al", "note": "+1 is never the stable charge.", "DD-r²SCAN": 5.99, "HISS": 5.52, "r²SCAN": 4.13}, {"member": "Ca_Al–Hf_Al", "DD-r²SCAN": 1.64, "HISS": 1.1, "r²SCAN": 0.1}, {"member": "Hf_Al–Zn_Al", "DD-r²SCAN": 1.23, "HISS": 0.7}, {"member": "Ga_Al–Hf_Al", "note": "0 is never the stable charge.", "DD-r²SCAN": 7.53, "HISS": 7.15, "r²SCAN": 5.58}, {"member": "Ge_Al–Hf_Al", "note": "+1 is never the stable charge.", "DD-r²SCAN": 5.31, "HISS": 4.82, "r²SCAN": 3.43}, {"member": "Hf_Al–Y_Al", "DD-r²SCAN": 7.51, "HISS": 7.14, "r²SCAN": 5.64}, {"member": "Hf_Al–Zr_Al", "note": "Its own record has further notes.", "DD-r²SCAN": 6.98, "HISS": 6.55, "r²SCAN": 5.05}, {"member": "Hf_Al–La_Al", "DD-r²SCAN": 7.67, "HISS": 7.31, "r²SCAN": 5.75}, {"member": "Hf_Al–Hf_Al", "note": "Its own record has further notes.", "DD-r²SCAN": 7.09, "HISS": 6.74, "r²SCAN": 5.18}]}, {"quantity": "the mean of the two charges' relaxation energies, in eV", "methods_and_checks": ["DFT, in supercells of 120 to 224 sites, with the screened hybrid HSE06, r²SCAN with 1/ε∞ of exact exchange (DD-r²SCAN), the middle-range hybrid HISS and plain r²SCAN. Each has its own band edges and its own curves, along the line between the two charges' minima. A small v is a vacancy. These missed their lab check: 20 in HSE06, mostly in GaN, were too large by 0.17 eV on average (53% of their mean), as an offset and not a factor, though changes within a host were good to 28%."], "members": [{"member": "Hf_Al", "DD-r²SCAN": 1.16, "HISS": 1.16, "r²SCAN": 1.09}, {"member": "Hf_Al–v_Al", "note": "Its own record has further notes. HSE06's and r²SCAN's rest on an extended curve.", "DD-r²SCAN": 1.61, "HISS": 1.61, "r²SCAN": 0.73}, {"member": "Hf_Al–v_O", "DD-r²SCAN": 1.24, "HISS": 1.24, "r²SCAN": 1.18}, {"member": "Hf_Al–H_i", "note": "+1 is never the stable charge.", "DD-r²SCAN": 1.88, "HISS": 1.89, "r²SCAN": 1.65}, {"member": "C_O–Hf_Al", "note": "Its own record has further notes.", "DD-r²SCAN": 2.95, "HISS": 3.0, "r²SCAN": 2.51}, {"member": "Hf_Al–N_O", "HISS": 1.51, "r²SCAN": 1.28}, {"member": "Hf_Al–Mg_Al", "note": "Its own record has further notes. HSE06's, DD-r²SCAN's and HISS's rest on an extended curve.", "DD-r²SCAN": 1.66, "HISS": 1.65}, {"member": "Hf_Al–Si_Al", "note": "+1 is never the stable charge.", "DD-r²SCAN": 1.87, "HISS": 1.88, "r²SCAN": 1.71}, {"member": "Ca_Al–Hf_Al", "note": "HSE06's and r²SCAN's rest on an extended curve.", "DD-r²SCAN": 1.69, "HISS": 1.69, "r²SCAN": 1.0}, {"member": "Hf_Al–Zn_Al", "note": "HSE06's and r²SCAN's rest on an extended curve.", "DD-r²SCAN": 1.27, "HISS": 1.21}, {"member": "Ga_Al–Hf_Al", "note": "0 is never the stable charge.", "DD-r²SCAN": 2.0, "HISS": 2.0, "r²SCAN": 1.88}, {"member": "Ge_Al–Hf_Al", "note": "+1 is never the stable charge.", "DD-r²SCAN": 1.85, "HISS": 1.86, "r²SCAN": 1.65}, {"member": "Hf_Al–Y_Al", "DD-r²SCAN": 1.45, "HISS": 1.43, "r²SCAN": 1.38}, {"member": "Hf_Al–Zr_Al", "note": "Its own record has further notes.", "DD-r²SCAN": 1.13, "HISS": 1.14, "r²SCAN": 1.05}, {"member": "Hf_Al–La_Al", "DD-r²SCAN": 1.38, "HISS": 1.36, "r²SCAN": 1.27}, {"member": "Hf_Al–Hf_Al", "note": "Its own record has further notes.", "DD-r²SCAN": 1.28, "r²SCAN": 1.18}]}, {"quantity": "the classical barrier to capturing an electron, in eV, where the level is in the gap and the curves give one under 2.5", "methods_and_checks": ["DFT, in supercells of 120 to 224 sites, with the screened hybrid HSE06, r²SCAN with 1/ε∞ of exact exchange (DD-r²SCAN), the middle-range hybrid HISS and plain r²SCAN. Each has its own band edges and its own curves, along the line between the two charges' minima. A small v is a vacancy. These missed their lab check: half of 16 in HSE06 were 0.12 to 2.3 eV where the measured activation energy is under 0.09, so a high one doesn't show that the real capture is slow."], "members": [{"member": "Hf_Al", "note": "HSE06's, DD-r²SCAN's and r²SCAN's rest on an extended curve.", "r²SCAN": 0.0}, {"member": "Hf_Al–v_Al", "note": "Its own record has further notes. HSE06's is not found, as the level stops moving. In HSE06 the carrier moves to other atoms on the way to the conduction band, and the curves follow it."}, {"member": "Hf_Al–v_O", "note": "HSE06's, DD-r²SCAN's, HISS's and r²SCAN's rest on an extended curve."}, {"member": "Hf_Al–H_i", "note": "+1 is never the stable charge."}, {"member": "C_O–Hf_Al", "note": "Its own record has further notes. r²SCAN's rests on an extended curve. In HSE06 the carrier moves to other atoms on the way to the conduction band, and the curves follow it."}, {"member": "Hf_Al–N_O", "note": "HSE06's is over 2.5."}, {"member": "Hf_Al–Mg_Al", "note": "Its own record has further notes. HSE06's is over 2.5."}, {"member": "Hf_Al–Si_Al", "note": "+1 is never the stable charge. r²SCAN's rests on an extended curve.", "DD-r²SCAN": 0.68, "HISS": 0.52}, {"member": "Ca_Al–Hf_Al", "note": "HSE06's is over 2.5."}, {"member": "Hf_Al–Zn_Al", "note": "HSE06's is over 2.5."}, {"member": "Ga_Al–Hf_Al", "note": "0 is never the stable charge.", "r²SCAN": 0.01}, {"member": "Ge_Al–Hf_Al", "note": "+1 is never the stable charge. DD-r²SCAN's and HISS's rest on an extended curve."}, {"member": "Hf_Al–Y_Al", "note": "HSE06's, DD-r²SCAN's and r²SCAN's rest on an extended curve.", "r²SCAN": 0.01}, {"member": "Hf_Al–Zr_Al", "note": "Its own record has further notes."}, {"member": "Hf_Al–La_Al", "note": "HSE06's, DD-r²SCAN's and r²SCAN's rest on an extended curve.", "r²SCAN": 0.01}, {"member": "Hf_Al–Hf_Al", "note": "Its own record has further notes."}]}, {"quantity": "the classical barrier to capturing a hole, in eV, where the level is in the gap and the curves give one under 2.5", "methods_and_checks": ["DFT, in supercells of 120 to 224 sites, with the screened hybrid HSE06, r²SCAN with 1/ε∞ of exact exchange (DD-r²SCAN), the middle-range hybrid HISS and plain r²SCAN. Each has its own band edges and its own curves, along the line between the two charges' minima. A small v is a vacancy. These missed their lab check: half of 16 in HSE06 were 0.12 to 2.3 eV where the measured activation energy is under 0.09, so a high one doesn't show that the real capture is slow."], "members": [{"member": "Hf_Al", "note": "HSE06's is over 2.5."}, {"member": "Hf_Al–v_Al", "note": "Its own record has further notes. HSE06's, DD-r²SCAN's and r²SCAN's rest on an extended curve.", "DD-r²SCAN": 0.04, "HISS": 0.0, "r²SCAN": 0.06}, {"member": "Hf_Al–v_O", "note": "HSE06's is over 2.5."}, {"member": "Hf_Al–H_i", "note": "+1 is never the stable charge."}, {"member": "C_O–Hf_Al", "note": "Its own record has further notes. HSE06's is not found, as the level stops moving."}, {"member": "Hf_Al–N_O", "note": "r²SCAN's rests on an extended curve.", "r²SCAN": 0.01}, {"member": "Hf_Al–Mg_Al", "note": "Its own record has further notes. HSE06's, DD-r²SCAN's and HISS's rest on an extended curve.", "DD-r²SCAN": 0.01, "HISS": 0.09}, {"member": "Hf_Al–Si_Al", "note": "+1 is never the stable charge.", "r²SCAN": 1.33}, {"member": "Ca_Al–Hf_Al", "note": "HSE06's, DD-r²SCAN's, HISS's and r²SCAN's rest on an extended curve.", "DD-r²SCAN": 0.01, "HISS": 0.03}, {"member": "Hf_Al–Zn_Al", "note": "HSE06's, DD-r²SCAN's and r²SCAN's rest on an extended curve.", "DD-r²SCAN": 0.01, "HISS": 0.04, "r²SCAN": 0.09}, {"member": "Ga_Al–Hf_Al", "note": "0 is never the stable charge. HSE06's is over 2.5."}, {"member": "Ge_Al–Hf_Al", "note": "+1 is never the stable charge."}, {"member": "Hf_Al–Y_Al", "note": "HSE06's is over 2.5."}, {"member": "Hf_Al–Zr_Al", "note": "Its own record has further notes. HSE06's is over 2.5."}, {"member": "Hf_Al–La_Al", "note": "HSE06's is over 2.5."}, {"member": "Hf_Al–Hf_Al", "note": "Its own record has further notes. HSE06's is over 2.5."}]}]}